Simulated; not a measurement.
{"formula": "Tl2Hg3Te4", "space_group": "C2/c", "property": "the gap in a hybrid that is tuned to an exact condition in this crystal", "method": {"name": "an optimally tuned hybrid, starting from the crystal as relaxed in r²SCAN+rVV10", "program": "Our DFT code; Quantum ESPRESSO 7.5 and the patched development version 8.0dev_s227 for the tuning; Wannier90 4.0.3", "run_in": "an optimally tuned hybrid with spin–orbit coupling", "in_general": "It is a PBE-based variant of Wing et al.'s hybrid (arXiv:2012.03278). Exact exchange has a share 1/ε∞ at long range. At short range it is tuned until removing an electron from a valence Wannier function costs its level's depth. Elements beyond Ni bring spin–orbit coupling. On 16 simple solids' measured cells, ours missed measured gaps by 0.13 eV on average, 0.4 at worst, allowing for omitted zero-point motion. Quantum ESPRESSO gives the energies, Wannier90 the function, pydefect the images' term and our DFT code the bands. Our own scripts find the share and the function's level and spread, and take spin–orbit coupling and off-mesh edges from a simpler hybrid.", "caveats": ["With r²SCAN's permittivity in place of a hybrid's, this version's gaps lay 0.1 eV under the published method's on average in 16 solids, and 0.3 eV under at most."]}, "notes": ["The crystal as relaxed in r²SCAN+rVV10 was calculated, with no atom moved, in a hybrid based on PBE whose share of exact exchange changes smoothly with the distance between electrons, from one value to another, and is half-way at 1.3 Å. That distance, set by a range parameter of 0.2 per bohr, is held fixed. Quantum ESPRESSO and Wannier90 tuned the share, and our DFT code gave the bands.", "None of the solids behind this hybrid's stated error has an element beyond Ba, so its error here may be larger."], "values": {"band_gap_by_the_optimally_tuned_hybrid_in_eV": 1.13, "excess_of_the_least_direct_gap_over_the_band_gap_by_the_optimally_tuned_hybrid_in_eV": 0, "tuned_share_of_exact_exchange_at_short_range_in_%": 24.6, "spread_of_the_Wannier_function_that_it's_tuned_on_in_Å²": 4.35}, "structure": {"cell": {"a": 12.718, "b": 7.432, "c": 13.809, "beta": 117.38}, "sites": [["Tl", "8f", 0.1561, 0.0887, 0.0424], ["Hg", "4e", 0, 0.1399, 0.25], ["Hg", "8f", 0.0571, 0.3749, 0.6521], ["Te", "8f", 0.1064, 0.3658, 0.4368], ["Te", "8f", 0.1872, 0.0964, 0.7698]], "relaxed_in": "r²SCAN+rVV10", "starting_structure": "a measured one from the Crystallography Open Database"}, "notes_on_the_results": {"notes": ["At long range the share is 7.6%, the inverse of the electronic permittivity, which by perturbation theory in r²SCAN is 13.1, the mean of the principal values 11.7, 13.4 and 14.1.", "The share at short range was tuned on a Wannier function of the topmost isolated valence bands (29 per formula unit). Of the functions nearest to Te, which make up 88% of the levels near the valence top, it had the highest mean level in a first trial. Its centre is at Te, and its spread is 4.35 Å².", "In exact theory, taking an electron out of the highest filled level costs just that level's depth. A solid's bands are too spread out to show whether a hybrid obeys this, so it is asked of the function. In a cell of 54 atoms, with 0.13 eV added for the hole's periodic images, taking the electron out cost 0.02 eV more than the depth at a share of 23%, and 0.03 eV less than the depth at a share of 27%. A straight line through those gives the tuned share, 24.6%. An error of a tenth in the images' term would move that by 1.1 points.", "Band gap in the tuned hybrid, with spin–orbit coupling: 1.13 eV, direct, at Γ. Without the coupling the band gap is 1.31 eV. The change that the coupling makes was found on a coarser k-mesh."]}, "run_times": {"this_calculation": ["Our DFT code, r²SCAN DFPT permittivity and Born charges with their ground state (18 atoms, 50 k-points, 196-point k-mesh for the density and further k-points of its own for the field's response): 13 min on 16 vCPUs (Intel Xeon).", "pydefect, image-charge correction: 2 s on 4 vCPUs (AMD EPYC).", "Our DFT code, PBE-based global hybrid single point (18 atoms, 30 k-points): 3.0 min on 32 vCPUs (AMD EPYC).", "Our DFT code, PBE-based global hybrid single point (18 atoms, 9 k-points): 79 s on 16 vCPUs (Intel Xeon).", "Our DFT code, PBE-based global hybrid single point with band energies (18 atoms, 30 k-points, bands at 8 k-points): 5.1 min on 32 vCPUs (AMD EPYC).", "Our DFT code, PBE-based global hybrid single point with band energies (18 atoms, 9 k-points, bands at 9 k-points): 4.9 min on 16 vCPUs (Intel Xeon).", "Our DFT code, range-separated hybrid single point (18 atoms, 30 k-points): 2.8 min on 32 vCPUs (AMD EPYC).", "Our DFT code, range-separated hybrid single point (18 atoms, 9 k-points): 74 s on 16 vCPUs (Intel Xeon).", "Our DFT code, r²SCAN+SOC single point with band energies (18 atoms, 24 k-points, with a search for the band edges over many further k-points): 4 s on one H100 GPU.", "Our DFT code, PBE-based global hybrid+SOC single point (18 atoms, 9 k-points): 9.0 min on 32 vCPUs (AMD EPYC)."]}}